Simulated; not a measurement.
{"property": "core-level binding energies and their shifts (XPS)", "surface": "Ru(0001), with a full layer of H in fcc hollows", "species": "hexyne (3-hexyne), adsorbed whole. 2 of its C are each bonded to 2 Ru of the surface. Within the slab 3 Ru–H bonds formed.", "structure_from": "r²SCAN+rVV10 in our DFT code relaxed it, after a search with a learned potential. It's the lowest structure found in which the adsorbate stays whole, but the search also met a lower product of a reaction. In that functional it lies at -1.37 eV from the clean slab and the free adsorbate.", "series": ["Core levels after adsorption of hexyne on Ru(0001), changing how the surface is ended"], "slab": "The slab was cut from the bulk crystal, with 4 atomic layers. The lowest 2 are held at the bulk's places. Here its cell has 64 Ru, 26 H and 6 C in all, on 1.01 nm², which makes 0.99 of the added species per nm².", "definition": "A binding energy is the energy that takes one electron out of that atom's core shell, with the other electrons relaxed and the nuclei held, as in the main line of an X-ray photoelectron spectrum (XPS). It counts from the Fermi level. For a shift from a gas, the clean face's work function is added. A shift is this line less the other, so that a positive one is a higher binding energy. Its initial-state part is the change in the depth of the shell's Kohn–Sham level without a hole, and its final-state part is the rest, which is negative where the hole is better screened. Satellites, multiplets and vibrations are left out.", "method": "Plane-wave PAW DFT in VASP 6.6.1, in r²SCAN, RPBE and PBEsol, all on that one structure, with a cutoff of 450 eV, real-space projectors, Gaussian smearing of 0.15 eV, a shifted 3×3 mesh, and the Coulomb kernel cut off across the vacuum. The PAW files are Ru, H and C. Each energy is the difference of two self-consistent total energies, with and without the hole (ΔSCF). The hole is spherical and has no spin, and the rest of the core is frozen. The runs have no spin. The electron goes to the Fermi level. Our own classical correction, for a charge and its mirror image with the calculated dipole, takes out the repulsion of the hole's periodic images. Charges are Bader's, from critic2, and count the hole's own. They're only a rough guide to a shift, since a hole makes its atom's basin swell, and the border between two atoms of one element moves easily. So a species' gain of Bader electrons overstates what the hole draws from the slab, most of all where its atom is bonded to the surface. A bond here is a distance within about 0.4 Å of the sum of two covalent radii.", "scale": "The calculation gives only differences, so each functional is made to match one measured line of each element, which no shift depends on: C 1s at 290.84 eV in CH4 gas (as given by Wang and Chong, 2025); Ru 3d5/2 at 280 eV from the Fermi level in ruthenium (as given by the X-Ray Data Booklet).", "known_errors": "Our lab check was on faces of metals, clean and with atoms or small molecules. r²SCAN missed 19 measured shifts of the substrate's own top atoms by 0.07 eV on average, or 20% of their mean size (RPBE by 0.06 eV and PBEsol by 0.06 eV), and by 0.1 at most, and had the right sign in 15 of the 15 of 0.2 eV or more. It missed 34 binding energies by 0.20 eV on average, or 0.05% (RPBE by 0.26 eV and PBEsol by 0.27 eV), and by 0.7 at most. In a change of those from one species or surface to another it missed by 0.29 eV, or 23% of the changes' mean size. That met our own marks. It had no case like this one, with such a species on this sort of substrate, so these values' errors may be larger. On the molecules by which we chose the PAW files, r²SCAN's shifts differed on average from those of all-electron PySCF, whose whole core relaxes, by 0.05 eV for C (1%; 10 molecules; 0.03 eV in the final-state part alone) and 0.34 eV for Ru (5%; 3 molecules; 0.07 eV in the final-state part alone). In tests on Al, Cu or Ru, a line moved by 0.02 eV on average and 0.07 at most with the holes twice as far apart, at the same coverage (6 holes, in PBEsol); by 0.01 eV on average and 0.02 at most with a finer k-mesh (6 holes, in PBEsol); by 0.04 eV on average and 0.14 at most with a cutoff of 600 eV and exact projectors (6 holes, in r²SCAN). At the top of a tall species the holes' distance moved one by 0.11 eV. No thicker slab of a metal was tested. No shift of a surface species from a free molecule was checked against measurements, and such a one also has the error of the face's vacuum level. The lines are for this coverage, and include the field of the species in the other cells. In three PBEsol tests outside metals, a quarter of the coverage moved a line by 0.14 to 0.37 eV, or 14 to 27% of the species' change to the vacuum level. A line also depends on its structure: bonds 0.02 Å shorter moved one molecule's Hf 4f by 0.22 eV.", "substrate": {"about": "Its own lines are of a hole in a supercell of 96 atoms of the bulk crystal, at the slab's calculated lattice. The scales' crystals have lattices of their own, so even a pure metal's line can differ a little from the one that sets its scale.", "binding_energy_eV": {"Ru 3d5/2": {"r²SCAN": 279.99, "RPBE": 280.0, "PBEsol": 279.99}}, "clean_face's_work_function_eV": {"r²SCAN": 5.0, "RPBE": 4.84, "PBEsol": 5.03}, "work_function_with_the_species_in_r²SCAN_eV": 4.23}, "lines": [{"line": "C 1s", "atom": "C1", "which_is": "C in hexyne, bonded to 2 C, and to 2 Ru of the surface", "atoms_like_it_with_itself": 2, "bond_lengths_ang": {"C": [1.38, 1.51], "surface Ru": [2.06, 2.22]}, "height_over_the_clean_face's_outermost_heavy_atom_ang": 1.9, "binding_energy_eV": {"r²SCAN": 283.52, "RPBE": 283.6, "PBEsol": 283.79}, "shifts": [{"from": "free hexyne's C bonded to 2 C", "eV": {"r²SCAN": -1.28, "RPBE": -1.26, "PBEsol": -1.11}, "initial-state_part_in_r²SCAN_eV": 2.21, "final-state_part_in_r²SCAN_eV": -3.49}], "in_r²SCAN": {"bader_charge_without_and_with_the_hole_e": [-0.24, -1.15], "species'_gain_of_bader_electrons_with_the_hole": 0.99, "range_of_the_like_atoms'_initial-state_shifts_from_this_one_eV": [0.0, 0.12], "correction_for_the_hole's_images_already_included_eV": -0.01}}, {"line": "C 1s", "atom": "C2", "which_is": "C in hexyne, bonded to 2 H and 2 C", "atoms_like_it_with_itself": 2, "bond_lengths_ang": {"H": [1.09, 1.1], "C": [1.51, 1.53]}, "height_over_the_clean_face's_outermost_heavy_atom_ang": 3.1, "binding_energy_eV": {"r²SCAN": 284.46, "RPBE": 284.5, "PBEsol": 284.51}, "shifts": [{"from": "free hexyne's C bonded to 2 H and 2 C", "eV": {"r²SCAN": -1.81, "RPBE": -1.86, "PBEsol": -1.75}, "initial-state_part_in_r²SCAN_eV": 0.5, "final-state_part_in_r²SCAN_eV": -2.31}], "in_r²SCAN": {"bader_charge_without_and_with_the_hole_e": [0.04, -1.08], "species'_gain_of_bader_electrons_with_the_hole": 0.59, "range_of_the_like_atoms'_initial-state_shifts_from_this_one_eV": [0.0, 0.06], "correction_for_the_hole's_images_already_included_eV": -0.09}}, {"line": "C 1s", "atom": "C3", "which_is": "C in hexyne, bonded to 3 H and C", "atoms_like_it_with_itself": 2, "bond_lengths_ang": {"H": [1.09, 1.09, 1.09], "C": [1.53]}, "height_over_the_clean_face's_outermost_heavy_atom_ang": 3.8, "binding_energy_eV": {"r²SCAN": 284.58, "RPBE": 284.63, "PBEsol": 284.58}, "shifts": [{"from": "free hexyne's C bonded to 3 H and C", "eV": {"r²SCAN": -1.0, "RPBE": -1.07, "PBEsol": -1.01}, "initial-state_part_in_r²SCAN_eV": 0.74, "final-state_part_in_r²SCAN_eV": -1.74}], "in_r²SCAN": {"bader_charge_without_and_with_the_hole_e": [0.02, -1.09], "species'_gain_of_bader_electrons_with_the_hole": 0.48, "range_of_the_like_atoms'_initial-state_shifts_from_this_one_eV": [0.0, 0.07], "correction_for_the_hole's_images_already_included_eV": -0.19}}, {"line": "Ru 3d5/2", "atom": "Ru4", "which_is": "surface Ru bonded to 3 H and 9 Ru, and to 2 C of the species", "atoms_like_it_with_itself": 1, "bond_lengths_ang": {"H": [1.78, 1.79, 1.89], "Ru": "2.66 to 2.86", "species C": [2.22, 2.28]}, "height_over_the_clean_face's_outermost_heavy_atom_ang": 0.3, "binding_energy_eV": {"r²SCAN": 279.96, "RPBE": 279.97, "PBEsol": 279.93}, "shifts": [{"from": "the substrate's own line", "eV": {"r²SCAN": -0.04, "RPBE": -0.03, "PBEsol": -0.06}, "initial-state_part_in_r²SCAN_eV": -0.08, "final-state_part_in_r²SCAN_eV": 0.04}], "in_r²SCAN": {"bader_charge_without_and_with_the_hole_e": [0.28, -0.05], "correction_for_the_hole's_images_already_included_eV": 0.0}}, {"line": "Ru 3d5/2", "atom": "Ru5", "which_is": "surface Ru bonded to H and 12 Ru", "atoms_like_it_with_itself": 3, "bond_lengths_ang": {"H": [1.98], "Ru": "2.60 to 2.84"}, "height_over_the_clean_face's_outermost_heavy_atom_ang": -2.1, "binding_energy_eV": {"r²SCAN": 280.01, "RPBE": 280.02, "PBEsol": 280.01}, "shifts": [{"from": "the substrate's own line", "eV": {"r²SCAN": 0.02, "RPBE": 0.02, "PBEsol": 0.02}, "initial-state_part_in_r²SCAN_eV": 0.05, "final-state_part_in_r²SCAN_eV": -0.03}], "in_r²SCAN": {"bader_charge_without_and_with_the_hole_e": [0.04, -0.26], "correction_for_the_hole's_images_already_included_eV": 0.0}}, {"line": "Ru 3d5/2", "atom": "Ru6", "which_is": "surface Ru bonded to 3 H and 9 Ru, and to C of the species", "atoms_like_it_with_itself": 2, "bond_lengths_ang": {"H": [1.8, 1.82, 1.88], "Ru": "2.67 to 2.75", "species C": [2.06]}, "height_over_the_clean_face's_outermost_heavy_atom_ang": 0.1, "binding_energy_eV": {"r²SCAN": 279.85, "RPBE": 279.87, "PBEsol": 279.83}, "shifts": [{"from": "the substrate's own line", "eV": {"r²SCAN": -0.14, "RPBE": -0.13, "PBEsol": -0.16}, "initial-state_part_in_r²SCAN_eV": -0.18, "final-state_part_in_r²SCAN_eV": 0.04}], "in_r²SCAN": {"bader_charge_without_and_with_the_hole_e": [0.26, -0.08], "correction_for_the_hole's_images_already_included_eV": 0.0}}], "agreement_of_the_functionals": {"shifts_whose_sign_they_agree_on": 4, "shifts_whose_sign_they_disagree_on": 0, "other_shifts_within_0.1_eV_of_zero_in_one_or_more": 2, "their_mean_span": "0.07 eV, or 10% of the shifts' mean size"}, "clean_face's_top_atoms'_binding_energies_in_r²SCAN_eV": ["Ru bonded to 3 H and 9 Ru, 0.0 Å deep: 279.77", "Ru bonded to 12 Ru, 2.1 Å deep: 280.10"], "structure": {"about": "In Å, with z along the outward normal. The atoms with lines are numbered, and the rest of the species and the slab's nearest atoms follow.", "cell_ang": [[10.788, 0.0, 0.0], [-5.394, 9.343, 0.0], [0.0, 0.0, 22.0]], "atoms": ["C1 0.00 0.00 0.00", "C2 -0.85 -0.29 1.22", "C3 -1.29 1.01 1.90", "Ru4 0.70 -1.39 -1.58", "Ru5 2.05 -0.66 -3.97", "Ru6 -0.66 0.90 -1.73", "C 2.52 -1.49 1.73", "C 2.20 -0.07 1.29", "C 1.38 0.08 0.03", "H 1.63 -2.12 1.75", "H 2.96 -1.48 2.73", "H 3.24 -1.96 1.06", "H 3.13 0.49 1.18", "H 1.63 0.44 2.08", "H -1.73 -0.88 0.95", "H -0.26 -0.89 1.92", "H -0.44 1.66 2.12", "H -1.82 0.79 2.83", "H -1.97 1.57 1.25", "H 2.01 -2.29 -0.79", "H -0.62 -2.29 -0.78", "H -2.10 0.20 -0.90", "H -0.67 2.46 -0.80", "H 0.69 0.09 -2.76", "Ru 2.04 0.90 -1.73", "H 3.49 0.16 -0.90", "H 4.76 -2.22 -0.82", "Ru 3.38 -1.43 -6.07", "H 2.06 2.46 -0.79", "Ru 0.69 -1.43 -6.07", "Ru 2.04 0.91 -6.07", "Ru 3.43 -1.46 -1.87", "Ru 3.38 -2.97 -3.96", "H -3.37 2.47 -0.83", "Ru 4.73 -0.65 -3.96", "Ru 0.69 -2.98 -3.95", "Ru -2.01 3.25 -1.86", "Ru 3.40 1.70 -3.99", "Ru -0.67 -0.66 -3.97", "Ru 0.69 3.26 -1.85", "Ru -3.39 0.92 -1.88", "Ru 0.69 1.71 -3.98", "Ru -2.02 1.70 -3.99"]}, "run_times": ["the ground state of a slab in VASP, in PBEsol and then RPBE and then r²SCAN (96 atoms): 863 s on 16 vCPUs (AMD EPYC).", "a core hole of a slab in VASP, in PBEsol and then RPBE and then r²SCAN, 6 runs (96 atoms): 1,232 to 1,780 s each on 16 vCPUs (AMD EPYC, Intel Xeon)."]}